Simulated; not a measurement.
{"formula": "Ni3Pt2", "space_group": "I4/mmm", "property": "plasma frequency and Fermi velocity", "method": {"name": "r²SCAN", "program": "The DFT code and BoltzTraP2 26.3.1", "known_error": "In our tests on 28 metals, its plasma frequencies missed the measured ones by 13% in the median and were mostly too high, most of all in the magnets Fe and FeSn, at 1.7 and 2.6 times the measured."}, "notes": ["BoltzTraP2 interpolated the bands from 273 irreducible k-points. The sums over the Fermi surface are at 300 K, without spin–orbit coupling. The plasma frequency is Drude's, unscreened. All electrons are taken to have one mean free path λ, which isn't calculated. Correlations that make electrons heavier are left out.", "These are the figures of the magnetic order that is given, and can change much with that order.", "The remaining notes are on the crystal's structure and ground state.", "r²SCAN can give a metal moments that are too large, or that the real one lacks, and can choose the wrong order."], "caution": "The crystal's structure or ground state is in some doubt; see the notes after the results.", "structure": {"cell": {"a": 2.685, "c": 17.494}, "sites": [["Ni", "2a", 0, 0, 0], ["Ni", "4e", 0, 0, 0.4118], ["Pt", "4e", 0, 0, 0.1896]], "relaxed_in": "r²SCAN", "starting_structure": "a calculated one from the Alexandria database"}, "values": {"plasma_frequency_eV": 6.54, "rms_fermi_velocity_1e5_m_per_s": 4.43, "resistivity_times_mean_free_path_1e-16_ohm_m2": 6.57, "lowest_plasma_frequency_eV": 5.74, "highest_plasma_frequency_eV": 6.91, "resistivity_times_mean_free_path_along_best_axis_1e-16_ohm_m2": 5.9, "resistivity_times_mean_free_path_along_worst_axis_1e-16_ohm_m2": 8.51, "spin_polarisation_of_current_percent": 31}, "ground_state": {"method": "r²SCAN", "program": "dft", "energy_above_hull_meV_per_atom": 92, "magnetic_order": "ferromagnetic"}, "notes_on_the_results": {"notes": ["The plasma frequency is 6.91 eV in the ab plane and 5.74 along c, with a root mean square of 6.54.", "The resistivity times λ is 5.90 × 10⁻¹⁶ Ω m² in the ab plane and 8.51 along c, with a harmonic mean of 6.57.", "The mean plasma frequency is 5.28 eV for the majority spin and 3.85 eV for the minority spin, which add in squares. In these sums the two spins have 0.17 and 0.88 states per eV and atom, with root-mean-square velocities of 8.84 and 2.86 × 10⁵ m/s. With one relaxation time, the current's spin polarisation is 31%, in favour of the majority spin.", "The remaining notes are on the crystal's structure and ground state.", "Another structure of this formula, one from Alexandria in space group P-1, lies 53 meV per atom below the crystal."]}, "run_times": {"this_property": ["r²SCAN single point with band energies (5 atoms, 1,600 k-points, bands at 119 k-points, spin-polarised): 29 s on 4 vCPUs (AMD EPYC).", "r²SCAN single point with band energies, 2 runs (5 atoms, 1,600 k-points, spin-polarised): 9 s (bands at 273 k-points) and 15 s (bands at 320 k-points) on 16 vCPUs (AMD EPYC).", "BoltzTraP2, band interpolation and Boltzmann transport, 2 runs (5 atoms, 18 bands): 34 s (119 irreducible k-points) and 43 s (273 irreducible k-points) on 4 vCPUs (AMD EPYC).", "Together these used 13 vCPU-minutes."]}}